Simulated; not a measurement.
{"formula": "C18H26K2N2O4S4", "space_group": "P-1", "property": "refractive index and optical absorption", "method": {"name": "r²SCAN+rVV10 by independent particles, moved to HSE06's gap, without excitons, local fields, phonons or spin–orbit coupling", "program": "dft", "known_error": "In our tests on 54 crystals with direct gaps over 1.2 eV, it missed the refractive index measured below the gap by 3% on average, while Abbe numbers were about a quarter too high, and absorption near the edge was often only half the measured."}, "notes": ["Local fields would lower the index and the absorption most for light polarised perpendicular to its layers. In our tests on four layered semiconductors, that index less the one within the layers was 0.2 to 0.6 too high, so a large birefringence may be half the real one, and a small one many times too small or of the wrong sign.", "The onsets share the error of HSE06's gap. In our tests on 150 semiconductors to which it gave 1 to 4 eV, HSE06 missed the measured gap by 0.3 eV on average, and was up to about 1 eV too narrow in ionic ones.", "Coordinates of k are in the reciprocal axes of the conventional cell.", "The remaining notes are on the crystal's structure and ground state.", "The gap in r²SCAN+rVV10 is typically 20 to 30% too narrow, by our tests."], "values": {"refractive_index_at_long_wavelengths": 1.79, "electronic_permittivity": 3.2, "refractive_index_at_589_nm": 1.84, "refractive_index_at_589_nm_by_polarisation": {"at 51° from b": 1.77, "at 31° from c": 1.8, "at 28° from a": 1.94}, "birefringence_at_long_wavelengths": 0.152, "birefringence_at_589_nm": 0.175, "abbe_number": 22, "onset_of_direct_absorption_at_1_per_μm_eV": 3.88, "onset_above_band_gap_eV": 0.03, "onset_of_direct_absorption_at_10_per_μm_eV": 4.49, "direct_absorption_at_589_nm_per_μm": 0, "efficiency_of_an_ideal_solar_cell_0.5_μm_thick_by_direct_absorption_percent": 0.1}, "structure": {"cell": {"a": 6.333, "b": 7.98, "c": 12.025, "alpha": 102.23, "beta": 102.98, "gamma": 92.35}, "sites": [["K", "2i", 0.0852, 0.1778, 0.4068], ["C", "2i", 0.0129, 0.1233, 0.8259], ["C", "2i", 0.0903, 0.7952, 0.8654], ["C", "2i", 0.1142, 0.1442, 0.1378], ["C", "2i", 0.124, 0.6182, 0.888], ["C", "2i", 0.1526, 0.9812, 0.1567], ["C", "2i", 0.2163, 0.063, 0.828], ["C", "2i", 0.2553, 0.9005, 0.8483], ["C", "2i", 0.3383, 0.4711, 0.7554], ["C", "2i", 0.4951, 0.4282, 0.0326], ["O", "2i", 0.2807, 0.0052, 0.5639], ["O", "2i", 0.4746, 0.7033, 0.5418], ["N", "2i", 0.3237, 0.5493, 0.8649], ["H", "2i", 0.0164, 0.4699, 0.1646], ["H", "2i", 0.0187, 0.7516, 0.1923], ["H", "2i", 0.1306, 0.6232, 0.9806], ["H", "2i", 0.2442, 0.2269, 0.1266], ["H", "2i", 0.3119, 0.9348, 0.1595], ["H", "2i", 0.343, 0.1418, 0.8104], ["H", "2i", 0.3758, 0.1012, 0.6178], ["H", "2i", 0.3669, 0.9054, 0.5585], ["H", "2i", 0.343, 0.4258, 0.0604], ["H", "2i", 0.4131, 0.853, 0.8474], ["H", "2i", 0.3861, 0.621, 0.5658], ["H", "2i", 0.4519, 0.6622, 0.4564], ["H", "2i", 0.4968, 0.6952, 0.0256], ["S", "2i", 0.1248, 0.4709, 0.6393], ["S", "2i", 0.4293, 0.624, 0.2627]], "relaxed_in": "r²SCAN+rVV10", "starting_structure": "a measured one from the Crystallography Open Database"}, "ground_state": {"method": "r²SCAN+rVV10", "program": "dft", "energy_above_hull_meV_per_atom": 121, "magnetic_order": "none"}, "notes_on_the_results": {"notes": ["Every transition is moved up by 0.87 eV, which makes the least direct gap 3.85 eV, as in HSE06. That is also its band gap.", "The transition across r²SCAN+rVV10's least direct gap, at the zone-boundary point k = (0.5, 0, −0.5), is weak: its Kane energy 2|p|²/m is 0.08 eV, as a mean over polarisations. The first transition at that point whose mean Kane energy is 1 eV or more lies 0.57 eV higher.", "Some polarisation reaches 1 per μm at 3.85 eV, and at 4.15 eV all of them do, a spread of 0.30 eV. The first polarisation lies at 30° from a and the last at 14° from c, 59° apart.", "Up to 11 eV, the mean ε₂, smoothed, has peaks of 3.1 at 4.8 eV and 5.3 at 6.1 eV."]}, "run_times": {"this_property": ["HSE06 single point with band energies (56 atoms, 20 k-points, bands at 10 k-points): 47 s on 32 vCPUs (AMD EPYC).", "r²SCAN+rVV10 single point with independent-particle optics, 2 runs (56 atoms, 36 k-points): 38 s (1 k-point for the optics, 79 empty bands) and 6.8 min (138 empty bands) on 16 vCPUs (AMD EPYC).", "Together these used 2.4 vCPU-hours."]}}